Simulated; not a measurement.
{"formula": "FrSO3F", "space_group": "P2_1/c", "property": "electric field gradients and quadrupole couplings", "method": {"name": "r²SCAN", "program": "dft", "known_error": "In our tests on 74 crystals, 83 quadrupole couplings of various elements lay typically 10% from the measured ones, and within 25% four times in five, though small ones can be far off."}, "notes": ["The gradients are for atoms at rest. Vzz is the tensor's principal value of largest size. A coupling is the size of eQVzz/h, for the isotope's tabulated quadrupole moment Q (Stone, IAEA, INDC(NDS)-0833, 2021). A site's number counts its element's sites in the structure's order.", "We haven't compared a gradient at Fr with measurement, so the known error doesn't cover it.", "The values leave out spin–orbit coupling.", "The remaining notes are on the crystal's structure and ground state.", "Nearly all the compounds of Fr from which the hull is built are copies of like elements' compounds, so a missing competing phase is likelier than usual.", "The gap in r²SCAN is typically 20 to 30% too narrow, by our tests."], "caution": "Some of these results are doubtful; see the notes after them.", "values": {"sites": {"Fr": {"Vzz_1e21_V_per_m2": 3.84, "asymmetry": 0.92}, "S": {"Vzz_1e21_V_per_m2": 10.2, "asymmetry": 0.03, "isotope": "33S", "quadrupole_coupling_size_MHz": 17.2, "highest_NQR_line_MHz": 8.59}, "O1": {"Vzz_1e21_V_per_m2": 12.8, "asymmetry": 0.28, "Vzz_axis": "towards a neighbouring S", "isotope": "17O", "quadrupole_coupling_size_MHz": 7.9, "highest_NQR_line_MHz": 2.33}, "O2": {"Vzz_1e21_V_per_m2": 12.8, "asymmetry": 0.28, "Vzz_axis": "towards a neighbouring S", "isotope": "17O", "quadrupole_coupling_size_MHz": 7.93, "highest_NQR_line_MHz": 2.34}, "O3": {"Vzz_1e21_V_per_m2": 12.8, "asymmetry": 0.27, "Vzz_axis": "towards a neighbouring S", "isotope": "17O", "quadrupole_coupling_size_MHz": 7.95, "highest_NQR_line_MHz": 2.35}, "F": {"Vzz_1e21_V_per_m2": 23.0, "asymmetry": 0.0}}}, "structure": {"cell": {"a": 8.078, "b": 8.047, "c": 8.309, "beta": 118.28}, "sites": [["Fr", "4e", 0.2367, 0.1111, 0.2419], ["S", "4e", 0.2379, 0.5938, 0.2327], ["O", "4e", 0.0982, 0.7134, 0.1192], ["O", "4e", 0.1888, 0.0053, 0.8487], ["O", "4e", 0.3306, 0.504, 0.1474], ["F", "4e", 0.4056, 0.7113, 0.3777]], "relaxed_in": "r²SCAN", "starting_structure": "a guess, made by putting other elements into another crystal's structure, with its cell estimated from like compounds, by learned potentials and a fit to DFT's volumes"}, "ground_state": {"method": "r²SCAN", "program": "dft", "energy_above_hull_meV_per_atom": 0, "magnetic_order": "none"}, "notes_on_the_results": {"notes": ["By Löwdin's projections, O1's p orbital along the axis of Vzz holds 1.46 electrons, and the two across it 1.77 each on average; O2's p orbital along the axis of Vzz holds 1.46 electrons, and the two across it 1.77 each on average; O3's p orbital along the axis of Vzz holds 1.46 electrons, and the two across it 1.77 each on average. These counts move charge from anions to cations, so they compare only between sites with like neighbours, and to about 0.03 electron. In our tests such counts followed large changes of a gradient, but not always those of about 10%.", "Where the asymmetry is near 1, Vzz's sign and axis say little."]}, "run_times": {"this_property": ["r²SCAN single point with electric field gradients (24 atoms, 90 k-points): 21 s on 16 vCPUs (Intel Xeon).", "r²SCAN single point (24 atoms, 90 k-points): 32 s on 16 vCPUs (Intel Xeon).", "Together these used 14 vCPU-minutes."]}}